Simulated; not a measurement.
{"formula": "Ba2CuIrO6", "space_group": "I4/m", "property": "lattice thermal conductivity", "of": {"temperature_K": 600}, "method": {"name": "the phonons' Boltzmann equation with three-phonon, four-phonon and isotope scattering but none by spins, and wave-like tunnelling between branches, on forces from r²SCAN", "program": "The DFT code, phono3py 4.13 and FourPhonon 1.3, with our own scripts for the force constants", "known_error": "In our tests near 300 K, some in PBEsol, crystals that were too anharmonic for this method or had imaginary modes came out at 0.3 to 4 times the measured value."}, "notes": ["The crystal is taken as perfectly ordered, and any mixing of its elements on one kind of site, as in a solid solution, would usually lower the conductivity, and greatly if their masses differ widely.", "An element's sites are numbered in the order in which the structure lists them.", "Wavevectors q are in the reciprocal axes of the conventional cell.", "The values leave out spin–orbit coupling.", "The remaining notes are on the crystal's structure and ground state.", "The magnetic orders were compared without spin–orbit coupling, which is strong on Ir, and can change which is lowest.", "r²SCAN can choose the wrong magnetic order, or give one to a crystal that really has none."], "caution": "Some of these results are doubtful; see the notes after them.", "values": {"conductivity_W_per_m_K": null}, "structure": {"cell": {"a": 5.53, "c": 8.709}, "sites": [["Ba", "4d", 0, 0.5, 0.25], ["Cu", "2a", 0, 0, 0], ["Ir", "2b", 0, 0, 0.5], ["O", "4e", 0, 0, 0.2785], ["O", "8h", 0.2308, 0.2727, 0]], "relaxed_in": "r²SCAN", "starting_structure": "a calculated one, made by putting other elements into a structure from the Materials Project or the Crystallography Open Database and relaxing it with the learned potential PET-OMat"}, "ground_state": {"method": "r²SCAN", "program": "dft", "energy_above_hull_meV_per_atom": 14, "magnetic_order": "antiferromagnetic"}, "notes_on_the_results": {"notes": ["The conductivity isn't settled, since at 600 K the calculated widths of its phonons are on average 8.6% of their frequencies, and we trust this perturbation theory only up to 8%. Without four-phonon scattering, whose calculated rates are unsure once they are so high, the mean width would be 5.3%. The fitted force constants give no imaginary phonon.", "The solution itself came to 1.75 W/(m K), as a mean over directions. That and the figures below may be far off, and count as no values. In our tests, crystals that were too anharmonic mostly came out at 0.4 to 0.9 times their measured conductivities, but CuI at 4 times. The force constants were fitted to the forces in 64 randomly displaced supercells, with Born charges found by perturbation theory with PBEsol+U, on the crystal as relaxed in that, with a U of 7 eV on Cu and 2.5 eV on Ir.", "By direction, the solution came to 2.00 W/(m K) in the plane of a and b, and 1.25 along c.", "The forces are those of the antiferromagnetic state that was calculated, at 0 K. Its spins then have less symmetry than the crystal, so the fit averages the force constants over their domains, and misses the harmonic forces by 5.1%. Heat that the spins carry is left out, and so is their scattering of phonons. That scattering would lower the lattice's part, above all where the spins are disordered. In our test at 300 K, MnF₂, MnO and MnTe, and NiO and Fe₂O₃ with a U, came out at 0.7 to 1.4 times their measured conductivities, but Cr₂O₃ at 3.4 times.", "The heat capacity is 2.96 MJ/(m³ K). In displacements as large as classical thermal motion's, the cubic forces are 28% of the harmonic ones. The strongest bonds set that figure, which says little of a loosely held atom. Over all the modes, most of which carry little heat, the phonons' widths are on average 8.6% of their frequencies, and would be 5.3% without four-phonon scattering. Four-phonon collisions make 27% of the scattering of those that carry the heat.", "Half of the heat is carried by phonons below 53 cm⁻¹, and nine tenths below 184, in a spectrum that reaches 701 and whose widest gap runs from 406 to 488. Half is carried by free paths of over 10 nm, in modes that hold 0.70% of the heat capacity. Half is carried by phonons that are faster than 2.5 km/s, and half by those that live longer than 3.5 ps. These medians follow whichever modes still carry the heat, so more scattering can raise them.", "By frequency, in steps of 50 cm⁻¹ from zero, the shares of the heat are 41, 35, 11, 4, 2, 2 and 1%, with 5% above 350. By branch, counted from the lowest at each wavevector, the first 6 carry 17, 27, 30, 2, 2 and 3%, and the other 24 together 20%.", "These are the 8 modes with the largest shares of the heat on this mesh of 810 wavevectors, each with its number of equivalent wavevectors, its frequency, speed and lifetime, and their joint share: branch 3 at q = (1/9, 0, 0), ×4, 39 cm⁻¹, 5.7 km/s, 13 ps, 8.4%; branch 3 at q = (1/9, 0, 1/5), ×8, 50 cm⁻¹, 5.0 km/s, 5.7 ps, 5.4%; branch 2 at q = (1/9, 0, 0), ×4, 18 cm⁻¹, 2.7 km/s, 20 ps, 2.9%; branch 2 at q = (1/9, 1/9, 1/5), ×8, 38 cm⁻¹, 3.0 km/s, 8.9 ps, 2.7%; branch 2 at q = (1/9, 1/9, 0), ×4, 33 cm⁻¹, 3.3 km/s, 13 ps, 2.6%; branch 3 at q = (1/9, 1/9, 1/5), ×8, 60 cm⁻¹, 4.6 km/s, 3.5 ps, 2.6%; branch 2 at q = (1/9, 0, 1/5), ×8, 27 cm⁻¹, 2.7 km/s, 8.8 ps, 2.4%; branch 3 at q = (0, 0, 1/5), ×2, 29 cm⁻¹, 3.8 km/s, 13 ps, 2.2%. The modes nearest Γ also stand for the longer waves that the mesh misses, so their shares, and those of the lowest frequencies, depend on the mesh. The four-phonon rates are sampled at random, so the lifetime and share of a mode that is scattered mostly that way can be far off.", "It would be 32% higher without four-phonon scattering, the same with one isotope of each element, and the same by relaxation times, which treat every collision as resisting the flow. Tunnelling between modes gives 25% of it, or 0.44 W/(m K), which is left out of the shares of the heat above. Our own correction for the longest sound waves, which phono3py's mesh samples poorly, gives 11% of the conductivity. In grains of 100 nm, whose walls scatter every phonon, it is 1.54 W/(m K), or 88% as much. That includes 0.44 W/(m K) of tunnelling, which was calculated again with the walls' scattering added to the modes' widths. Of the heat in those grains, tunnelling aside, half is carried below 61 cm⁻¹ and nine tenths below 220, and the lowest three branches carry 69%. With tunnelling, the conductivity within such a grain is 1.76 W/(m K) along a, 1.76 along b and 1.11 along c. Tunnelling isn't calculated again for the mean values without four-phonon scattering and with one isotope of each element, but is held at 0.44 W/(m K).", "By the fitted force constants, the lowest optical mode at Γ is 98 cm⁻¹, moving the atoms mostly perpendicular to c, with 100% of its kinetic energy on O (100% on O2); and the lowest mode of the waves that double the cell, at q = (1/2, 0, 1/2), is 64 cm⁻¹, with 55% of its kinetic energy on Ba, 30% on Ir and 15% on O (11% on O2). A mode can be low because its atoms are heavy, so these shares needn't show which atom is held most loosely.", "At 600 K its phonons are strongly damped. Heat then also shifts their frequencies, which is left out, and can change the value by a third or more.", "A separate calculation of its harmonic spectrum, by frozen waves, found no imaginary mode at its own wavevectors.", "The remaining notes are on the crystal's structure and ground state.", "In its magnetic order, a distortion shifts atoms by up to 0.03 Å, which is averaged out in the structure that is given.", "Without a U, the gap in r²SCAN of a compound with moments on an open d shell can be several times too narrow."]}, "run_times": {"this_property": ["Drawing of randomly displaced supercells: 2 s on 4 vCPUs (AMD EPYC).", "r²SCAN single point, 68 runs (spin-polarised): from 18 s (60 atoms, 2×2×2 k-mesh) to 95 s (100 atoms, 12 k-points) on 16 vCPUs (AMD EPYC), summing to 54 min.", "PBEsol+U single point, 8 runs (20 atoms, spin-polarised): from 18 s (24 k-points, light settings) to 33 s (32 k-points) on 4 vCPUs (AMD EPYC), summing to 3.5 min.", "PBEsol+U single point, 2 runs (20 atoms, spin-polarised): 46 s (192 k-points) and 47 s (168 k-points) on 16 vCPUs (AMD EPYC).", "PBEsol+U search for the lowest filling of the orbitals, 2 runs (20 atoms, 12 k-points, spin-polarised, light settings): 12 to 40 s each on 4 vCPUs (AMD EPYC).", "PBEsol+U relaxation (20 atoms, 90 k-points, spin-polarised, 7 steps): 50 s on 16 vCPUs (AMD EPYC).", "PBEsol+U single point with band energies, 3 runs (20 atoms, 168 k-points, spin-polarised): from 36 s (bands at 15 k-points) to 98 s (bands at 275 k-points) on 16 vCPUs (AMD EPYC), summing to 2.9 min.", "PBEsol+U DFPT permittivity and Born charges with their ground state (20 atoms, 168 k-points, further k-points of its own for the field's response, spin-polarised): 3.8 min on 16 vCPUs (AMD EPYC).", "phono3py and FourPhonon, phonon Boltzmann transport with three-phonon scattering and randomly sampled four-phonon processes, after a fit of force constants to given forces (10 atoms, 810 three-phonon q-points): 3.0 min on 16 vCPUs (AMD EPYC).", "Together these used 18 vCPU-hours."]}}